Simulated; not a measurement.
{"formula": "YSc2SnN", "space_group": "P4/mmm", "property": "optical response and colour of a metal", "method": {"name": "r²SCAN", "program": "dft", "known_error": "In our tests on 21 metals, its reflectance near 633 nm missed the measured one by 4 percentage points in the median, but by 19 to 28 in copper, TiN and AuAl₂, and in an earlier test by 38 in VN."}, "notes": ["The spectrum is that of independent particles, without local fields or spin–orbit coupling. The free electrons' damping isn't calculated, but taken as 0.1 eV. The transitions between bands are smeared by 0.1 eV, and their lifetimes, which would smooth peaks and dips, are left out.", "A reflectance is a flat surface's at normal incidence, and the colour is that of its mirror reflection in daylight. They and ε are means over polarisations. The film is free-standing and has that mean ε, and the sunlight is AM1.5G. The sphere is far smaller than the wavelength, and a value for a range is a mean over photon energy. The dip is the lowest clear local minimum from 390 to 750 nm, and its place is only rough.", "The lowest plasmon is taken as the first energy at which ε₁ rises through zero with an ε₂ under 2, or under 5 if that zero is sharp. The strongest peak of energy loss can lie far higher. Over 8 eV ε₁ often grazes zero, so the plasmon can be many eV wide, and another zero could have counted. Its energy hasn't been tested against measurement."], "values": {"unscreened_plasma_energy_of_free_electrons_eV": 3.78, "polarisation_of_plasmon_and_onset": "none, as they are those of the mean ε", "lowest_plasmon_eV": 14.57, "interband_onset_eV": null, "reflectance_percent": {"450 nm": 39, "550 nm": 32, "633 nm": 38, "650 nm": 42}, "permittivity_at_633_nm": {"ε1": 0.22, "ε2": 8.3}, "dip_in_reflectance": {"wavelength_nm": 540, "reflectance_percent": 32}, "interband_ε2": {"0.5 eV": 1.3, "0.75 eV": 10, "1 eV": 24, "1.25 eV": 25, "1.5 eV": 20, "2 eV": 7.8, "3 eV": 13, "5 eV": 9.5}, "colour_CIELAB": {"L*": 64, "a*": 7, "b*": -6, "C*": 10}, "sunlight_absorbed_by_an_opaque_piece_percent": 53, "daylight_through_a_10_nm_film_percent": 47, "width_of_hyperbolic_range_eV": 0.0, "absorption_of_a_small_sphere_in_water_um2_per_um3": {"400 to 700 nm": 16, "700 to 1350 nm": 6.7}, "mean_interband_ε2_from_800_to_2500_nm": 17}, "structure": {"cell": {"a": 4.486, "c": 4.753}, "sites": [["Y", "1a", 0, 0, 0], ["Sc", "2e", 0, 0.5, 0.5], ["Sn", "1c", 0.5, 0.5, 0], ["N", "1b", 0, 0, 0.5]], "relaxed_in": "r²SCAN", "starting_structure": "a calculated one from the Alexandria database"}, "ground_state": {"method": "r²SCAN", "program": "dft", "energy_above_hull_meV_per_atom": 99, "magnetic_order": "none"}, "notes_on_the_results": {"notes": ["The free electrons' plasma energy is 3.78 eV (3.7 across c and 3.8 along c). The mean ε₁ first rises through zero at 0.67 eV, but with an ε₂ of 9.5 that is too damped to count as a plasmon. The lowest zero that is sharp, or has little loss, is the plasmon at 14.57 eV.", "Up to 8 eV, the mean ε₂ of the transitions between bands has local peaks of 26 at 1.2 eV and 14 at 3.1 eV. It is already over 1 at 0.3 eV, the lowest energy that is looked at, so no onset is given. A clear window, in which it stays under 1 just above the plasmon, is looked for only where the plasmon lies under 5 eV.", "At 633 nm, by axis, ε is −0.38 + 8.6i across c and 1.4 + 7.5i along c. Depending on the polarisation, it reflects 41% across c and 34% along c, a contrast of 7 points.", "Between 0.5 and 5 eV, a small sphere of it in water absorbs with its most prominent peak at 1.93 eV, where its cross-section for each volume is 21 μm² per μm³ and ε is −0.99 + 9.0i for the polarisation that absorbs most. By 5 eV that cross-section has risen further, to 53. The sphere's plasmon needs ε₁ near −3.5 and a small ε₂.", "From 3.29 eV to 3.70 eV, ε₁ is negative for one polarisation and positive for another, and that is the widest of several such stretches. But to count as hyperbolic it has to be larger in size than ε₂ in both, and no such range is 0.05 eV wide. Within that stretch it comes nearest at 3.48 eV, where ε is 2.8 + 12i across c and −1.3 + 12i along c."]}, "run_times": {"this_property": ["r²SCAN single point with independent-particle optics (5 atoms, 588 k-points, 294-point k-mesh for the optics, 74 bands, k·p interpolation between the k-points): 32 s on 4 vCPUs (AMD EPYC)."]}}